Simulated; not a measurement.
{"property": "adsorption energy", "adsorbate": "CHF3", "adsorbate_name": "trifluoromethane", "adsorbate_formula": "CHF3", "surface": "bare W(110)", "series": ["Adsorption of the fluoromethanes on bare W(110), changing the number of F", "Adsorption of compounds of C on bare W(110), changing the ligands", "Adsorption of CHF3 on the close-packed faces of bare metals, changing the metal", "Adsorption of CHF3 on the metals, nitrides and oxides that meet in selective deposition, changing the surface"], "definition": "The energy of the slab with one adsorbate, less those of the relaxed clean slab and the free adsorbate, so that a negative one means binding. It has no zero-point, thermal or spin–orbit term.", "method": "Plane-wave PAW DFT, with a dipole correction and Gaussian smearing of 0.2 eV, extrapolated to none. r²SCAN+rVV10 relaxed the slabs at a cutoff of 570 eV with a Γ-centred 3×3 mesh. rev-vdW-DF2 and vdW-DF2 each relaxed the lowest structure and its references again, with no search of its own (so a looser form may be lower in it) and with the slab scaled to its own lattice, at 510 eV (570 for vdW-DF2). The free adsorbate is in a box, at Γ with 0.01 eV of smearing. The DFT code's cutoffs are the middle of a smooth edge, and its single points have its search for lower electronic states. The slab's runs have no spin.", "slab": "The slab was cut from the bulk crystal, with 4 atomic layers. The lowest 2 are held at the bulk's places. Its cell has 64 W, and one adsorbate on one side, which is 0.88 per nm².", "search": "The learned potential PET-MAD with D3 and another learned potential proposed poses from 208 starts and 48 further moves. DFT took a few steps in 10 trials, and went on to relax 4. The search was for the whole molecule, and didn't look for its reactions, whose products may lie much lower. Starts were put in contact, so a barrier may lie between the gas and a structure here.", "known_errors": "Against 16 measured energies of NH₃ and small organic molecules on Cu, Ag, Au and Pt, r²SCAN+rVV10 failed our check. It missed them by 0.22 eV on average (31% of their mean), always binding too strongly, and changes between like cases by 0.22 eV (42%). The other methods' errors in the energies were 11% in rev-vdW-DF2, 34% in vdW-DF2 and 55% in RPBE (4 cases). None of those adsorbates had F. Against the RPA on its own structures, on Cu, Ru, Mo and TiN, r²SCAN+rVV10 bound molecules more strongly by 0.42 eV on average (44%, in 38 cases), and atoms and radicals by 0.45 eV (12%, in 17). rev-vdW-DF2 did so by 21% and 13%. In 70 random cases, two searches that were at least as thorough as this one differed by over 0.05 eV in five (by up to 1.2 eV, or about 50%), and in a sixth only one of them found a minimum with the molecule whole. So a lower structure is missed in a few per cent or more. In 25 cases, 1.3 to 2 times the area moved the energy by 0.02 eV on average (1%), and 0.19 at most. On ten metallic faces two more held layers moved CO's and O's energies by 0.06 eV on average (2%), and by 0.13 at most.", "adsorption_energy_eV": {"r²SCAN+rVV10": -0.26, "rev-vdW-DF2": -0.17, "vdW-DF2": -0.17}, "agreement": "The 3 functionals agree on the sign. They span 0.09 eV, or 35% of r²SCAN+rVV10's value.", "in_r²SCAN+rVV10": {"geometry": {"about": "A bond here is a distance within 0.4 Å of the sum of two covalent radii, or 0.3 Å with H, and a partial one within about 0.7 Å.", "binding": "Its F is near enough to the surface's W for a long or partial bond.", "bonds_to_the_surface": {"adsorbate F (which had bonds to 1 C) to surface W": {"ang": [2.74], "bond_index_ICOBI": [0.06]}}, "height_of_its_lowest_F_over_the_outermost_W_ang": 2.77, "its_most_changed_bonds_free_and_adsorbed_ang": {"C–F": [[1.339, 1.363], [1.338, 1.328], [1.338, 1.335]], "C–H": [[1.091, 1.092]]}, "largest_move_in_the_slab_but_for_H_ang": {"W": 0.03}, "shortest_distance_to_its_periodic_images_ang": 8.89}, "parts_of_the_energy_eV": {"straining_the_slab": 0.01, "straining_the_adsorbate": 0.01, "joining_the_two_in_those_shapes": -0.28}, "rVV10's_term_within_the_whole_eV": -0.2, "bader_charges_e": {"net_on_the_adsorbate's_atoms": -0.06, "at_its_closest_bonds_before_and_after": {"adsorbate F (which had bonds to 1 C)": [-0.67, -0.7], "surface W": [-0.06, 0.04]}}, "dipole_of_the_free_adsorbate_debye": 1.56, "work_function_clean_and_covered_eV": [4.99, 4.86], "d_band_centre_of_the_clean_site_from_the_fermi_level_eV": {"W": 0.0}, "vibrations": {"about": "Harmonic and unscaled. The slab is fixed. Modes against the surface are rough, and those under 100 cm⁻¹ aren't listed.", "free_per_cm": [3102, 1376, 1375, 1133, 1128, 1125, 696, 503, 503], "adsorbed_per_cm": [3094, 1372, 1349, 1155, 1123, 1028, 688, 503, 498], "change_of_zero_point_energy_on_adsorption_eV": 0.01}, "structure": {"about": "In Å, from the slab's nearest atom, with z along the outward normal.", "cell_ang": [[10.951, 0.0, 0.0], [-3.65, 10.325, 0.0], [0.0, 0.0, 24.0]], "adsorbate": ["C 0.92 0.64 3.47", "H 0.95 1.67 3.10", "F 0.53 0.58 4.74", "F 2.11 0.05 3.35", "F 0.02 -0.08 2.74"], "nearest_atoms_of_the_slab": ["W 0.00 0.00 0.00", "W 1.83 2.59 -0.04", "W 2.75 0.00 -0.03", "W -0.91 2.59 -0.04", "W 0.91 -2.59 -0.04", "W -2.74 0.00 -0.03", "W -1.83 -2.59 -0.03", "W 3.65 -2.58 -0.03", "W 0.91 5.16 -0.02", "W 5.48 0.00 -0.03"]}}, "as_the_other_functionals_relaxed_it": {"rev-vdW-DF2": {"lattice_longer_by_percent": 0.3, "binding": "No atom of it is within bonding distance of the surface, and it has no ordinary hydrogen bond.", "distance_from_its_F_to_W_ang": 3.32}, "vdW-DF2": {"lattice_longer_by_percent": 2.7, "binding": "No atom of it is within bonding distance of the surface, and it has no ordinary hydrogen bond.", "distance_from_its_F_to_W_ang": 3.58}}, "orbital_levels_from_the_vacuum_eV": {"about": "An empty level within 1.2 eV of the vacuum is left out.", "r²SCAN+rVV10": {"free_adsorbate": {"highest_filled": -9.95}}}, "runs_below": "They are those on the slab with its adsorbate, and any that ran out of memory. The references' had like inputs, and are left out with their warnings. The first steps were stopped after six on purpose, which the DFT code can call a failure.", "run_times": ["relaxations with a learned potential, and not DFT (69 atoms): 21 s on one shared H100.", "search for poses with the learned potential PET-MAD-S 1.6.0 and D3 (69 atoms): 777 s on 16 vCPUs (AMD EPYC).", "r²SCAN+rVV10 first steps from several poses in the DFT code, 3 runs (69 atoms): 1,402 to 1,978 s each on 8 vCPUs (AMD EPYC, Intel Xeon).", "r²SCAN+rVV10 relaxation, 4 runs (69 atoms): 210 to 850 s each on 8 vCPUs (AMD EPYC).", "r²SCAN+rVV10 forces at displaced structures, for vibrations, in the DFT code (69 atoms): 4,387 s on 8 vCPUs (AMD EPYC).", "run in the DFT code that needed more memory: 528 s on 8 vCPUs (AMD EPYC).", "r²SCAN+rVV10 single point (69 atoms): 474 s on 16 vCPUs (AMD EPYC).", "r²SCAN+rVV10 single point (69 atoms): 385 s on 8 vCPUs (AMD EPYC).", "rev-vdW-DF2 relaxation (69 atoms): 389 s on 8 vCPUs (AMD EPYC).", "rev-vdW-DF2 single point (69 atoms): 87 s on 8 vCPUs (AMD EPYC).", "vdW-DF2 relaxation (69 atoms): 1,007 s on 8 vCPUs (AMD EPYC).", "vdW-DF2 single point (69 atoms): 100 s on 8 vCPUs (AMD EPYC)."]}